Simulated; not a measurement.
{"material": "amorphous SiO₂/largely crystalline HfO₂ with an oxide layer of 75% B and 25% Ce", "family": "dipole layers between amorphous silica and largely crystalline hafnia", "design": {"dopant": "B", "codopant": "Ce", "share": 25}, "added_cations_1e14_per_cm2": {"B": 5.44, "Ce": 1.81}, "method": "Learned potentials made this structure. NEP89 quenched the two films, and PET-MAD relaxed them, and then, with every mass set to 25 u, melted the middle of the stack at 5000 K, held it at 3200 K for 4.5 ps, cooled it to 1400 K in 9 ps and then to 100 K, and relaxed it. r²SCAN at 500 eV (PAW, Γ point, dipole correction) then relaxed it for up to 12 steps, towards 0.12 eV/Å. Atoms tagged 0 stayed where the potentials put them, and those tagged 2 moved as one body. The undoped stacks' and crystalline oxides' values were calculated beforehand in the DFT code, with the same PAW files. A threshold shift is the vacuum step of a blank, which is the same stack with a layer of HfO₂, less this stack's.", "check_against_measurements": "This method missed its check: for six elements, differences between mean shifts were 0.32 V off, where 0.25 was allowed and predicting no change gives 0.44. That supports a large change's direction, and not its size. The other quantities are unchecked. No measured shift was compared for B. No measured shift was compared for Ce.", "limits": "There is no silicon channel, gate metal or fixed charge, and the layer was put at the interface by hand. The potentials have no explicit long-range electrostatics. PET-MAD's energies favour large dipoles more than r²SCAN's do, so it probably exaggerates differences between layers. The slab's free faces can set its gap. The melt's height is fixed by an assumed volume for each oxide, which the added thickness mostly repeats.", "note": "This is one small glass. Its step scatters from glass to glass by 0.6 to 1.2 V, depending on the layer, so only the mean of many is a prediction. A state's shares are as the DFT code divides it among the atoms, and another division would give other shares.", "zero_of_the_shifts": "The blank only adds HfO₂ to HfO₂, which should shift nothing, yet its vacuum step lies 0.26 ± 0.05 V from that of the stack with no layer, for an unknown cause. So the zero of these shifts is unsure by about that much, and those from the blank were mostly more negative than the measured ones.", "threshold_shift_of_all_cells_V": {"mean": -0.508, "standard_error": 0.073, "cells": 122, "mean_from_the_stack_with_no_layer": -0.241}, "r2SCAN": {"vacuum_step_hafnia_less_silica_eV": -2.376, "slab_gap_eV": 1.377, "highest_filled_state_shares": {"Si": 0.02, "O": 0.94, "Hf": 0.03, "B": 0.01, "Ce": 0.0}, "lowest_empty_state_shares": {"Si": 0.0, "O": 0.03, "Hf": 0.0, "B": 0.0, "Ce": 0.96}, "threshold_shift_V": 0.284, "largest_force_left_eV_per_angstrom": 0.092, "dopants": {"B": {"effective_coordination_number": 3.14, "oxygen_bond_angstrom": 1.385, "share_of_its_oxygens_on_Si": 0.16, "share_of_its_oxygens_on_Hf": 0.84}, "Ce": {"effective_coordination_number": 4.94, "oxygen_bond_angstrom": 2.269, "share_of_its_oxygens_on_Si": 0.08, "share_of_its_oxygens_on_Hf": 0.83}}, "Si_O_Si_bridges": 42, "oxygens_on_one_Si": 12, "O_O_bonds": 0}, "structure_from_the_learned_potentials": {"cell_angstrom": [10.5, 10.5, 29.0], "elements": "Si O Si Si Si O O O O Si O O Si O O O O O Si O O Si O O Si Si O Si O Si O O O O Si O O Si O Si O O O Si Si O Si Si Si O Si O O O Si O O O O O O O O Si O O O O O Si O O O Hf Hf Hf Hf Hf Hf O Hf O Hf O O O O O Hf Hf O O O O Hf O O O Hf O O O O O Hf O O O O Hf Hf Hf Hf O O O O O O O O Hf O Hf O O O Hf O O O O Hf O O O O Hf O Hf O O Hf O O B O O B B B O O O B O O Ce O O O O O B Ce", "tags": "111101100011101111100011001001100010010001111001001111000110010000110111121221211111212122211222211112121211212212112211112112211122112222221222111111111111111111111", "positions_angstrom": [[8.838, 8.568, 12.011], [9.102, 10.168, 12.171], [8.463, 7.062, 16.225], [2.7, 7.918, 9.446], [8.864, 7.868, 6.434], [10.166, 2.091, 11.943], [4.582, 7.78, 12.199], [5.533, 2.681, 6.771], [7.373, 4.471, 6.131], [2.384, 2.802, 8.986], [6.219, 5.786, 12.238], [9.25, 3.766, 10.303], [5.121, 4.693, 11.706], [10.433, 10.126, 8.662], [3.428, 9.399, 9.564], [8.796, 1.089, 9.896], [8.883, 8.288, 10.396], [3.123, 1.565, 9.731], [7.848, 7.455, 9.482], [9.747, 3.645, 5.482], [7.304, 3.575, 8.575], [9.928, 2.061, 5.862], [3.644, 5.314, 12.054], [2.244, 6.931, 13.523], [4.35, 5.27, 8.891], [6.373, 3.944, 7.281], [2.282, 7.454, 10.96], [0.784, 9.171, 7.65], [3.167, 4.187, 8.772], [1.035, 4.319, 16.491], [0.231, 4.739, 12.237], [6.188, 0.344, 5.752], [8.029, 0.079, 7.598], [1.421, 7.861, 8.335], [0.069, 3.507, 11.201], [2.064, 2.247, 7.523], [4.922, 0.519, 8.105], [5.897, 1.62, 11.854], [10.311, 8.581, 6.513], [8.949, 4.845, 6.264], [3.718, 6.763, 8.97], [0.486, 8.094, 18.446], [0.675, 4.497, 14.953], [8.53, 4.492, 9.115], [4.189, 0.369, 9.526], [1.906, 10.106, 6.966], [2.13, 1.106, 6.39], [8.917, 1.141, 11.514], [5.07, 1.144, 6.605], [5.334, 5.141, 7.622], [6.127, 7.38, 11.8], [1.539, 6.489, 19.929], [5.357, 0.753, 10.586], [8.016, 5.882, 9.698], [7.746, 10.481, 5.992], [3.649, 1.097, 5.806], [9.071, 6.394, 5.758], [5.266, 4.812, 10.112], [5.271, 3.123, 12.078], [9.815, 1.931, 7.491], [0.899, 1.515, 5.391], [5.885, 9.616, 14.844], [9.45, 4.824, 7.821], [9.256, 0.728, 8.43], [8.181, 7.773, 7.918], [7.981, 8.925, 5.552], [0.812, 2.869, 17.212], [7.49, 1.792, 11.914], [8.751, 1.072, 5.275], [3.21, 6.88, 12.179], [9.206, 8.496, 15.752], [1.223, 3.213, 10.07], [1.994, 1.408, 20.07], [7.062, 9.127, 23.296], [7.686, 9.911, 15.883], [8.812, 6.543, 22.197], [5.31, 1.291, 22.195], [3.87, 2.247, 19.376], [5.31, 6.54, 22.198], [0.817, 0.184, 18.484], [7.204, 4.028, 19.718], [9.319, 3.866, 19.27], [9.597, 2.12, 17.972], [2.54, 5.059, 16.656], [1.809, 10.422, 23.666], [5.478, 0.615, 13.024], [0.065, 5.134, 21.718], [1.756, 8.884, 20.247], [0.061, 9.129, 23.297], [1.81, 6.541, 22.202], [0.058, 10.383, 21.713], [8.8, 6.672, 17.771], [6.551, 5.455, 18.585], [3.559, 10.378, 21.711], [0.061, 3.877, 23.299], [7.062, 2.404, 21.907], [1.808, 2.728, 23.722], [0.278, 5.379, 17.404], [7.091, 7.398, 18.838], [2.754, 3.914, 19.157], [6.553, 0.193, 17.264], [8.812, 7.978, 23.724], [8.275, 9.033, 19.403], [5.31, 10.419, 23.668], [7.025, 0.317, 19.225], [0.062, 7.66, 21.907], [9.056, 0.894, 19.943], [3.679, 3.836, 14.913], [8.809, 10.42, 23.672], [3.978, 8.879, 20.022], [8.812, 1.292, 22.196], [3.561, 9.127, 23.295], [10.146, 9.637, 19.827], [1.811, 7.981, 23.725], [1.072, 7.598, 15.378], [8.84, 6.072, 15.034], [7.063, 10.377, 21.711], [3.56, 7.653, 21.91], [4.371, 2.047, 17.531], [8.581, 6.48, 20.143], [9.347, 0.075, 17.18], [0.017, 6.011, 13.818], [0.06, 2.411, 21.904], [0.423, 9.194, 16.712], [3.03, 7.79, 18.573], [7.062, 7.654, 21.908], [8.808, 5.169, 23.668], [5.067, 2.749, 15.827], [5.349, 1.004, 20.152], [3.257, 10.49, 18.757], [5.311, 2.727, 23.721], [3.557, 5.126, 21.715], [10.188, 5.687, 19.178], [7.39, 2.29, 18.72], [7.058, 5.128, 21.713], [3.56, 2.404, 21.908], [5.309, 5.169, 23.671], [3.56, 3.876, 23.298], [8.812, 2.728, 23.724], [1.808, 1.293, 22.193], [5.661, 9.093, 18.941], [5.311, 7.978, 23.722], [7.061, 3.875, 23.296], [1.811, 5.17, 23.678], [5.171, 7.026, 20.124], [2.003, 0.432, 19.112], [8.146, 0.983, 14.818], [6.823, 2.917, 15.023], [1.713, 7.791, 19.28], [3.654, 4.649, 15.999], [7.95, 2.231, 15.363], [5.216, 3.678, 19.892], [9.859, 7.635, 12.797], [8.762, 2.711, 16.342], [5.308, 0.214, 14.272], [7.297, 8.224, 12.532], [4.819, 4.726, 16.732], [4.123, 9.621, 16.586], [4.444, 0.906, 15.104], [3.497, 7.929, 15.355], [6.366, 7.685, 10.181], [2.122, 10.028, 16.238], [7.006, 7.787, 16.684], [2.324, 7.534, 14.828], [3.998, 5.418, 18.857]]}, "structure_after_r2SCAN": {"cell_angstrom": [10.5, 10.5, 29.0], "elements": "Si O Si Si Si O O O O Si O O Si O O O O O Si O O Si O O Si Si O Si O Si O O O O Si O O Si O Si O O O Si Si O Si Si Si O Si O O O Si O O O O O O O O Si O O O O O Si O O O Hf Hf Hf Hf Hf Hf O Hf O Hf O O O O O Hf Hf O O O O Hf O O O Hf O O O O O Hf O O O O Hf Hf Hf Hf O O O O O O O O Hf O Hf O O O Hf O O O O Hf O O O O Hf O Hf O O Hf O O B O O B B B O O O B O O Ce O O O O O B Ce", "tags": "111101100011101111100011001001100010010001111001001111000110010000110111121221211111212122211222211112121211212212112211112112211122112222221222111111111111111111111", "positions_angstrom": [[8.866, 8.561, 11.998], [9.113, 10.162, 12.164], [8.484, 6.981, 16.184], [2.702, 7.922, 9.434], [8.864, 7.868, 6.434], [10.17, 2.09, 11.948], [4.612, 7.771, 12.208], [5.533, 2.681, 6.771], [7.373, 4.471, 6.131], [2.384, 2.802, 8.986], [6.242, 5.772, 12.235], [9.25, 3.76, 10.298], [5.141, 4.683, 11.7], [10.433, 10.126, 8.662], [3.429, 9.4, 9.569], [8.8, 1.091, 9.898], [8.909, 8.261, 10.395], [3.123, 1.565, 9.734], [7.86, 7.447, 9.475], [9.747, 3.645, 5.482], [7.304, 3.575, 8.575], [9.928, 2.061, 5.862], [3.668, 5.308, 12.058], [2.277, 6.923, 13.51], [4.35, 5.27, 8.891], [6.373, 3.944, 7.281], [2.302, 7.451, 10.96], [0.784, 9.171, 7.65], [3.167, 4.187, 8.772], [1.076, 4.267, 16.438], [0.252, 4.738, 12.202], [6.188, 0.344, 5.752], [8.029, 0.079, 7.598], [1.421, 7.861, 8.335], [0.07, 3.491, 11.18], [2.064, 2.247, 7.523], [4.922, 0.519, 8.105], [5.918, 1.615, 11.83], [10.311, 8.581, 6.513], [8.949, 4.845, 6.264], [3.718, 6.763, 8.97], [0.511, 7.996, 18.406], [0.73, 4.478, 14.902], [8.53, 4.492, 9.109], [4.186, 0.37, 9.519], [1.906, 10.106, 6.966], [2.13, 1.106, 6.39], [8.927, 1.138, 11.509], [5.07, 1.144, 6.605], [5.334, 5.141, 7.622], [6.155, 7.365, 11.793], [1.565, 6.4, 19.895], [5.363, 0.754, 10.574], [8.016, 5.876, 9.707], [7.746, 10.481, 5.992], [3.649, 1.097, 5.806], [9.071, 6.394, 5.758], [5.271, 4.809, 10.11], [5.289, 3.113, 12.084], [9.815, 1.931, 7.491], [0.899, 1.515, 5.391], [5.926, 9.57, 14.816], [9.45, 4.824, 7.821], [9.256, 0.728, 8.43], [8.181, 7.773, 7.918], [7.981, 8.925, 5.552], [0.831, 2.814, 17.153], [7.506, 1.8, 11.912], [8.751, 1.072, 5.275], [3.24, 6.875, 12.159], [9.24, 8.418, 15.751], [1.219, 3.2, 10.06], [2.023, 1.294, 20.04], [7.091, 9.014, 23.258], [7.735, 9.844, 15.851], [8.841, 6.43, 22.159], [5.338, 1.178, 22.157], [3.902, 2.146, 19.336], [5.339, 6.427, 22.16], [0.865, 0.082, 18.438], [7.235, 3.95, 19.675], [9.336, 3.808, 19.202], [9.622, 2.067, 17.927], [2.592, 4.984, 16.62], [1.838, 10.308, 23.628], [5.538, 0.577, 12.995], [0.094, 5.021, 21.68], [1.784, 8.797, 20.207], [0.09, 9.016, 23.259], [1.839, 6.428, 22.164], [0.086, 10.27, 21.675], [8.818, 6.576, 17.73], [6.559, 5.372, 18.555], [3.587, 10.265, 21.673], [0.09, 3.764, 23.261], [7.09, 2.291, 21.869], [1.837, 2.614, 23.684], [0.346, 5.33, 17.368], [7.119, 7.317, 18.802], [2.782, 3.81, 19.114], [6.586, 0.12, 17.222], [8.841, 7.865, 23.686], [8.306, 8.942, 19.364], [5.339, 10.306, 23.63], [7.057, 0.234, 19.184], [0.09, 7.546, 21.869], [9.095, 0.808, 19.913], [3.722, 3.781, 14.854], [8.837, 10.307, 23.634], [4.008, 8.768, 19.985], [8.841, 1.178, 22.158], [3.59, 9.014, 23.257], [10.174, 9.554, 19.78], [1.839, 7.868, 23.687], [1.117, 7.555, 15.379], [8.861, 6.011, 14.981], [7.091, 10.264, 21.673], [3.589, 7.54, 21.872], [4.406, 1.958, 17.489], [8.592, 6.38, 20.107], [9.368, 0.006, 17.166], [0.047, 5.983, 13.77], [0.089, 2.298, 21.866], [0.467, 9.136, 16.678], [3.057, 7.687, 18.544], [7.09, 7.541, 21.87], [8.836, 5.056, 23.63], [5.083, 2.67, 15.778], [5.384, 0.908, 20.111], [3.302, 10.394, 18.724], [5.34, 2.614, 23.683], [3.586, 5.013, 21.677], [10.209, 5.631, 19.119], [7.429, 2.199, 18.681], [7.087, 5.015, 21.675], [3.588, 2.291, 21.87], [5.337, 5.056, 23.633], [3.588, 3.763, 23.26], [8.841, 2.615, 23.686], [1.837, 1.18, 22.155], [5.688, 9.002, 18.898], [5.34, 7.865, 23.684], [7.09, 3.762, 23.258], [1.839, 5.057, 23.64], [5.194, 6.929, 20.087], [2.045, 0.319, 19.079], [8.215, 0.896, 14.784], [6.842, 2.797, 15.0], [1.739, 7.698, 19.241], [3.699, 4.58, 15.948], [7.994, 2.142, 15.323], [5.246, 3.576, 19.843], [9.903, 7.652, 12.804], [8.806, 2.646, 16.289], [5.346, 0.159, 14.227], [7.336, 8.194, 12.537], [4.866, 4.641, 16.684], [4.18, 9.581, 16.542], [4.458, 0.837, 15.052], [3.532, 7.868, 15.361], [6.382, 7.691, 10.184], [2.175, 9.965, 16.213], [7.033, 7.719, 16.652], [2.36, 7.489, 14.815], [4.021, 5.32, 18.803]]}, "run_times": ["melt and quench of 2 cells with the learned potential PET-MAD, 64 runs (165 atoms): 2,127 to 4,550 s each on 4 vCPUs (AMD EPYC, Intel Xeon).", "r²SCAN relaxation, 126 runs (165 atoms): 375 to 9,217 s each on 16 vCPUs (AMD EPYC, Intel Xeon).", "HSE06 single point, 3 runs (165 atoms): 893 to 955 s each on 16 vCPUs (Intel Xeon).", "r²SCAN relaxation, with no result as it passed its time limit: 21,604 s on 16 vCPUs (Intel Xeon)."]}